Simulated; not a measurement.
{"formula": "CaYB12", "space_group": "Fm-3m", "property": "orbital make-up of the electronic states", "method": {"name": "r²SCAN, with Löwdin's projections of the states", "program": "our DFT code", "known_error": "In our tests on 61 crystals, our DFT code and VASP agreed within 0.05 eV on a centre and 1 point on a share nine times in ten, but another choice of orbitals often changes a share by 10 to 60% of itself, and typically moves a centre by 0.1 eV, or by 0.3 for an early metal's d and 0.7 for a metal's p."}, "notes": ["Our DFT code projects the states on free atoms' orbitals, made orthogonal by Löwdin's method, and our own script averages over energy, so counts and shares are approximate.", "A shell's centre is the mean energy of the middle 80% of its filled states, over all its element's atoms, and its marks are the means around their 10% and 90% points. Its count includes its share of the bonds, so a formally empty shell has one too.", "Energies are from the Fermi level, and states are counted down to −17 eV. A shell may have gaps between its marks, so its centre is a mean and needn't be a level. Weight in a distant band can pull a mark far out, and the centre too.", "Densities of states are of both spins, and are converged to about 5%, except beside narrow peaks and in dips. Those at the Fermi level are averaged over about 0.1 eV, so beside a steep edge they take in its tail.", "The rest of the states lies in shells that aren't named, such as most elements' outer s, or in no orbital, as between the atoms. Most metals' empty p shells aren't projected on, so their neighbours' counts and shares take in part of that weight.", "The empty d shell of Ca is projected on for the shares, and not for the counts.", "The d shells of Ca and Y are wide enough to take in part of the neighbours' states, so their weight in the filled states and at the Fermi level can be too high."], "structure": {"cell": {"a": 8.217}, "sites": [["Ca", "4a", 0, 0, 0], ["Y", "4b", 0.5, 0.5, 0.5], ["B", "48g", 0.1001, 0.25, 0.25]], "relaxed_in": "r²SCAN", "starting_structure": "a calculated one from the Alexandria database"}, "values": {"filled_shells": {"Y 4d": {"electrons_per_atom": 1.6, "centre_eV": -4.44, "lower_mark_eV": -9.9, "upper_mark_eV": -0.4}, "B 2p": {"electrons_per_atom": 2.5, "centre_eV": -5.76, "lower_mark_eV": -12.0, "upper_mark_eV": -2.6}}, "states_at_the_fermi_level_per_eV_per_atom": 0.069, "mean_states_per_eV_per_atom_in_ranges_from_the_fermi_level": {"−1.5 to 0 eV": 0.053, "−0.3 to 0 eV": 0.07, "0 to 0.3 eV": 0.07, "0 to 1.5 eV": 0.12}, "shares_at_the_fermi_level_percent": {"B 2p": 48, "Y 4d": 40, "Ca 3d": 9, "the rest": 3}, "states_at_the_fermi_level_per_eV_per_atom_of_its_element": {"Ca 3d": 0.088, "Y 4d": 0.38, "B 2p": 0.038}}, "ground_state": {"method": "r²SCAN", "program": "our DFT code", "energy_above_hull_meV_per_atom": 1, "magnetic_order": "none"}, "notes_on_the_results": {"notes": ["Within 1.5 eV of the Fermi level the density of states, per eV and atom and averaged over about 0.1 eV, is highest (0.18) at +1.45 eV. Within 1.5 eV of the Fermi level it is lowest (0.037) at −1.35 eV."]}, "run_times": {"this_property": ["Our DFT code, r²SCAN single point with density of states, 2 runs (14 atoms, 8×8×8 k-mesh, 14×14×14 k-mesh for the density of states): 7 to 8 s each on 16 vCPUs (AMD EPYC).", "Of these, the runs added for the analysis of the shells (methods run: r²SCAN) used 1.9 vCPU-minutes.", "Of these, the runs added for the analysis of the Fermi level (methods run: r²SCAN) used 2.1 vCPU-minutes.", "A calculation may also rest on runs that weren't added for it."]}}